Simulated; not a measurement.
{"formula": "RbLiZnH4", "space_group": "P2_1/m", "property": "band gap", "method": {"name": "HSE06, without phonons or spin–orbit coupling, but for the values that name the coupling", "program": "dft", "known_error": "In our tests on crystals other than halides to which it gave 4 to 6 eV, HSE06 missed 14 measured band gaps by 0.4 eV on average, nearly always too narrow, and 28 edges of absorption by as much, either way."}, "notes": ["HSE06's band edges were sought on its k-mesh, at points where the ground state's bands lie at or near their edges, and where its own levels pointed to a narrower gap. So a place that symmetry doesn't fix is usually taken from those bands, and is only rough.", "Coordinates of k are in the reciprocal axes of the conventional cell."], "structure": {"cell": {"a": 4.838, "b": 5.635, "c": 7.549, "beta": 105.06}, "sites": [["Rb", "2e", 0.2327, 0.25, 0.1339], ["Li", "2e", 0.8488, 0.25, 0.5022], ["Zn", "2e", 0.371, 0.25, 0.6974], ["H", "2e", 0.4779, 0.25, 0.5128], ["H", "2e", 0.6208, 0.25, 0.8866], ["H", "4f", 0.1524, 0.0186, 0.6849]], "relaxed_in": "r²SCAN", "starting_structure": "a calculated one from the Alexandria database"}, "values": {"band_gap_eV": 5.26, "gap_type": "indirect", "valence_top_at": "zone-boundary point k = (0, 0, 0.5)", "conduction_bottom_at": "near k = (0.27, 0.01, −0.05)", "least_direct_gap_eV": 5.36, "least_direct_gap_at": "near k = (0.27, 0.05, −0.05)", "band_gap_with_spin_orbit_eV": 5.26}, "ground_state": {"method": "r²SCAN", "program": "dft", "energy_above_hull_meV_per_atom": 17, "band_gap_eV": 4.68, "magnetic_order": "none"}, "notes_on_the_results": {"notes": ["Spin–orbit coupling doesn't change the gap in r²SCAN on this structure, and so is taken not to change HSE06's."]}, "run_times": {"this_property": ["HSE06 single point with band energies (14 atoms, 24 k-points, bands at 6 k-points): 9 s on 16 vCPUs (Intel Xeon).", "r²SCAN+SOC single point with band energies (14 atoms, 54 k-points, with a search for the band edges over many further k-points): 8 s on 16 vCPUs (Intel Xeon).", "Together these used 4.5 vCPU-minutes.", "Of these, the runs added for a study of the band edges with spin–orbit coupling (methods run: r²SCAN+SOC) used 2.1 vCPU-minutes.", "A calculation may also rest on runs that weren't added for it."]}}